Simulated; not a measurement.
{"material": "amorphous Hf₄₂Y₃₈Zr₂₀ oxide", "family": "amorphous high-κ oxides", "design": {"base": "Hf", "second": "Y", "second_percent": 38, "third": "Zr", "third_percent": 20, "fourth": null, "fourth_percent": 0, "nitrogen": 0}, "nominal_atomic_percent": {"Hf": 14.95, "O": 64.41, "Y": 13.52, "Zr": 7.12}, "method": "One cell of this glass, which learned potentials quenched from the melt and DFT then relaxed. One cell's values scatter about the glass's. Springs kept the hot anions from pairing. So fast a quench leaves more disorder than a real glass has, and the composition may really crystallise or unmix. VASP then calculated the cells in r²SCAN+rVV10 at one k-point, without spin. A cell counts as relaxed if no force is over 0.15 eV/Å. A learned potential proposes how the ions follow a strain or a field, and directions in which it slides are pinned. That can leave one cell's modulus a fifth too high. The moduli are Voigt's averages, an upper bound. Neighbours are counted within 1.32 times the cation's usual distance to its three nearest anions, and their means are over the cations. The mean bond length averages each kind of bond's median. The formation energy is from the elements' crystals and molecules, whose runs had their own cutoff and k-meshes, with no correction. The electrons' responses are plain r²SCAN's. The spectrum is of independent electrons on a finer mesh, with the empty bands raised by HSE06's shift. Tauc's line is fitted where α is 30,000 to 200,000 per cm, and no gap is given where it ends well below the cells' lowest transitions. The index is at 633 nm, from ε∞ in a finite field, with that spectrum's dispersion.", "check_against_measurements": {"summary": "Against measurements on dense films and bulk glasses of oxides and oxynitrides, this method's mean error, and its root-mean-square error in a change, were: density 1% low and 5% (45 cases); Young's modulus 18% low and 21% (29 cases); index 1% high and 3% (34 cases); dielectric constant κ 3% low and 37% (76 cases); Tauc gap 13% low and 23% (31 cases, and 1 with no value). Over amorphous materials of all sorts, they were 1% high and 2% for 50 bond lengths, and 1% high and 13% for 53 coordination numbers. No formation energy or thermal conductivity was compared.", "properties": {"density": {"bar": "met", "least_change_taken_as_resolved": "12%"}, "Young's modulus": {"bar": "missed, with an error in a change of 21% (23% among films), against a bar of 11% and 64% for predicting no change", "least_change_taken_as_resolved": "26%"}, "refractive index": {"bar": "missed, with an error in a change of 4.1% among films, against a bar of 3.5% and 19% for predicting no change", "least_change_taken_as_resolved": "7%"}, "dielectric constant κ": {"bar": "missed, with an error in a change of 37% (45% among films), against a bar of 15% and 90% for predicting no change", "least_change_taken_as_resolved": "57%"}, "Tauc gap": {"bar": "missed, with an error in a change of 23%, against a bar of 9% and 39% for predicting no change", "least_change_taken_as_resolved": "26%"}, "mean bond length": {"bar": "missed, with an error in a change of 2.7% among films, against a bar of 2% and 22% for predicting no change", "least_change_taken_as_resolved": "4%"}, "mean coordination number": {"bar": "missed, with an error in a change of 13% (15% among films), against a bar of 10% and 69% for predicting no change", "least_change_taken_as_resolved": "17%"}}}, "atoms_in_the_cell": {"Hf": 15, "O": 65, "Y": 14, "Zr": 7}, "density_g_per_cm3": 7.021, "youngs_modulus_gpa": 133.775, "mean_coordination": 6.5, "mean_bond_length_angstrom": 2.202, "formation_energy_ev_per_atom": -3.762, "bulk_modulus_gpa": 114.644, "shear_modulus_gpa": 51.234, "failures": [], "structure_from_the_learned_potential": {"cubic_cell_side_angstrom": 11.009, "positions_angstrom": {"Hf": [[3.374, 2.223, 2.273], [9.82, 8.015, 7.138], [4.003, 4.548, 6.237], [10.728, 10.831, 5.922], [9.368, 2.714, 8.696], [7.458, 0.325, 9.528], [7.755, 8.158, 10.123], [1.643, 3.23, 9.907], [0.754, 5.201, 6.43], [9.31, 4.19, 3.095], [2.454, 8.448, 11.007], [7.803, 6.751, 2.002], [6.344, 7.827, 7.242], [4.532, 5.444, 0.777], [10.704, 7.295, 4.0]], "O": [[10.143, 2.348, 2.956], [3.231, 2.711, 8.573], [7.072, 5.908, 6.819], [8.419, 1.086, 7.928], [10.528, 5.762, 2.666], [0.906, 9.876, 0.27], [7.565, 3.462, 7.543], [9.061, 7.283, 8.821], [7.575, 2.808, 2.589], [6.47, 6.887, 9.146], [5.716, 0.958, 8.481], [8.17, 2.992, 5.017], [0.512, 6.995, 7.675], [4.229, 0.356, 2.523], [8.799, 0.164, 5.327], [2.633, 1.296, 4.072], [4.28, 10.286, 10.429], [1.209, 6.873, 10.837], [3.181, 6.06, 2.141], [5.297, 3.156, 5.549], [2.362, 8.719, 8.982], [9.892, 6.36, 5.789], [10.226, 9.887, 7.773], [9.152, 7.399, 0.484], [8.526, 4.372, 9.715], [8.373, 10.636, 2.48], [2.803, 0.412, 8.805], [8.048, 8.339, 6.247], [0.448, 1.692, 6.221], [0.223, 0.275, 3.974], [5.74, 9.56, 6.043], [8.647, 1.789, 10.356], [10.926, 8.82, 5.46], [4.056, 7.077, 10.692], [1.778, 3.368, 2.697], [5.875, 6.101, 2.283], [1.645, 10.499, 6.817], [6.449, 0.665, 4.374], [4.324, 7.872, 7.4], [10.691, 4.12, 4.838], [0.301, 1.862, 9.048], [4.734, 4.914, 8.055], [2.833, 1.899, 0.345], [6.142, 1.072, 0.062], [0.184, 4.105, 10.983], [3.379, 8.905, 1.745], [4.136, 0.635, 6.364], [0.476, 8.576, 2.676], [2.211, 3.515, 5.938], [4.792, 3.55, 2.077], [8.794, 8.029, 3.22], [1.37, 6.607, 4.819], [10.073, 4.331, 7.485], [8.375, 4.927, 1.418], [4.711, 5.718, 4.812], [5.639, 9.117, 3.4], [6.738, 8.161, 0.861], [1.296, 4.713, 8.599], [6.687, 9.394, 8.728], [8.615, 9.965, 10.505], [2.939, 4.584, 10.845], [5.82, 4.325, 10.539], [7.984, 5.422, 4.019], [2.656, 5.991, 6.771], [3.096, 9.202, 4.558]], "Y": [[1.318, 5.259, 1.501], [6.084, 4.218, 3.773], [4.162, 7.402, 3.475], [4.354, 9.951, 8.131], [7.401, 3.156, 0.461], [7.533, 9.467, 4.477], [10.497, 5.825, 9.694], [2.106, 8.187, 6.388], [1.921, 10.181, 2.945], [0.814, 10.543, 9.137], [3.014, 6.2, 8.925], [6.704, 1.66, 6.445], [5.418, 9.971, 1.292], [9.849, 9.357, 1.359]], "Zr": [[8.576, 4.703, 6.069], [0.801, 2.379, 4.263], [6.654, 4.924, 8.729], [2.441, 1.512, 7.014], [4.29, 1.325, 9.98], [4.632, 10.726, 4.596], [8.484, 1.252, 3.574]]}}, "structure_relaxed_by_dft": {"cubic_cell_side_angstrom": 10.983, "positions_angstrom": {"Hf": [[3.348, 2.238, 2.275], [9.794, 7.987, 7.117], [3.992, 4.559, 6.229], [10.688, 10.808, 5.906], [9.348, 2.696, 8.649], [7.461, 0.299, 9.491], [7.753, 8.125, 10.116], [1.643, 3.219, 9.916], [0.755, 5.176, 6.413], [9.293, 4.157, 3.074], [2.557, 8.49, 10.938], [7.824, 6.715, 2.016], [6.336, 7.796, 7.252], [4.536, 5.43, 0.779], [10.673, 7.276, 4.001]], "O": [[10.109, 2.311, 2.938], [3.233, 2.688, 8.595], [7.056, 5.883, 6.804], [8.415, 1.058, 7.884], [10.485, 5.757, 2.657], [0.977, 9.88, 0.318], [7.55, 3.428, 7.513], [9.035, 7.259, 8.796], [7.537, 2.817, 2.575], [6.474, 6.852, 9.141], [5.709, 0.939, 8.472], [8.148, 2.991, 4.977], [0.496, 6.955, 7.665], [4.161, 0.348, 2.488], [8.754, 0.169, 5.303], [2.635, 1.312, 4.083], [4.212, 10.195, 10.438], [1.27, 6.889, 10.759], [3.194, 6.018, 2.16], [5.286, 3.168, 5.542], [2.363, 8.693, 8.893], [9.859, 6.344, 5.77], [10.208, 9.857, 7.758], [9.166, 7.364, 0.485], [8.506, 4.345, 9.677], [8.29, 10.603, 2.44], [2.788, 0.393, 8.793], [8.015, 8.323, 6.243], [0.397, 1.707, 6.209], [0.236, 0.259, 3.967], [5.728, 9.603, 6.06], [8.635, 1.77, 10.312], [10.89, 8.793, 5.451], [4.088, 7.062, 10.657], [1.752, 3.376, 2.681], [5.88, 6.09, 2.27], [1.627, 10.502, 6.794], [6.404, 0.696, 4.327], [4.333, 7.852, 7.346], [10.646, 4.108, 4.813], [0.314, 1.85, 9.015], [4.712, 4.916, 8.045], [2.809, 1.903, 0.349], [6.13, 1.001, 0.066], [0.178, 4.105, 10.977], [3.405, 8.847, 1.756], [4.119, 0.686, 6.355], [0.488, 8.535, 2.672], [2.195, 3.515, 5.933], [4.774, 3.55, 2.075], [8.786, 8.03, 3.226], [1.368, 6.575, 4.822], [10.048, 4.319, 7.46], [8.363, 4.899, 1.39], [4.714, 5.73, 4.812], [5.608, 9.123, 3.417], [6.765, 8.155, 0.891], [1.286, 4.675, 8.582], [6.669, 9.365, 8.739], [8.662, 9.927, 10.452], [2.927, 4.588, 10.825], [5.797, 4.288, 10.511], [7.973, 5.423, 3.988], [2.646, 5.985, 6.775], [3.069, 9.206, 4.55]], "Y": [[1.316, 5.308, 1.486], [6.063, 4.218, 3.764], [4.137, 7.404, 3.479], [4.354, 9.94, 8.069], [7.391, 3.133, 0.447], [7.492, 9.455, 4.481], [10.484, 5.817, 9.663], [2.092, 8.172, 6.389], [1.919, 10.16, 2.866], [0.796, 10.516, 9.14], [2.96, 6.189, 8.932], [6.669, 1.628, 6.425], [5.453, 9.963, 1.315], [9.825, 9.333, 1.374]], "Zr": [[8.557, 4.685, 6.042], [0.791, 2.373, 4.251], [6.634, 4.889, 8.705], [2.401, 1.517, 7.021], [4.27, 1.288, 9.97], [4.577, 10.738, 4.578], [8.412, 1.246, 3.549]]}}, "run_times": ["melt and quench on the learned potential PET-MAD-S 1.6 (with VASP's single points, to correct its pressure), 6 runs (99 to 101 atoms): 6,629 to 9,969 s each on 4 vCPUs (AMD EPYC).", "r²SCAN+rVV10 relaxation in VASP, 6 runs (99 to 101 atoms): 341 to 854 s each on 16 vCPUs (AMD EPYC, Intel Xeon).", "r²SCAN response to a field in VASP, 4 runs (99 to 101 atoms): 1,773 to 2,328 s each on 16 vCPUs (AMD EPYC).", "r²SCAN+rVV10 force constants in VASP, 4 runs (99 to 101 atoms): 552 to 704 s each on 16 vCPUs (AMD EPYC, Intel Xeon).", "r²SCAN+rVV10 elastic constants in VASP, 6 runs (99 to 101 atoms): 915 to 1,568 s each on 16 vCPUs (AMD EPYC).", "HSE06 levels in VASP, 4 runs (99 to 101 atoms): 276 to 438 s each on 16 vCPUs (AMD EPYC).", "r²SCAN optical spectrum in VASP, 4 runs (99 to 101 atoms): 930 to 1,182 s each on 16 vCPUs (AMD EPYC, Intel Xeon)."]}